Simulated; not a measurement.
{"formula": "PbCu2(TeO3)2Cl2", "space_group": "P2_1", "property": "magnetic ground state among collinear orders", "method": {"name": "r²SCAN", "program": "dft", "known_error": "On insulators without a U in our tests, it told rightly whether a magnet has a net moment or is an antiferromagnet in 124 of 135, missed measured ordered moments by 0.4 μB on average, and gave an order to 9 of 22 that really have none. Its competing phases and elements may have used one too. Put on one zero, their energies agreed within 0.13 meV per atom in nine of ten, but about one magnetic run in fifty ended in another state."}, "notes": ["The moments are spins alone, and a site's is that within a sphere whose radius is about 0.4 of its atom's shortest bond.", "A label such as Cu1 counts that element's sites, in the structure's order.", "The values with spin–orbit coupling rest on a further run, with no atom moved and the spins started along c. All the others leave it out."], "caution": "Some of these results are doubtful; see the notes after them.", "structure": {"cell": {"a": 7.265, "b": 7.304, "c": 8.318, "beta": 96.57}, "sites": [["Pb", "2a", 0.1268, 0, 0.059], ["Cu", "2a", 0.3182, 0.0065, 0.5882], ["Cu", "2a", 0.3606, 0.4879, 0.0876], ["Te", "2a", 0.1278, 0.3555, 0.3868], ["Te", "2a", 0.3536, 0.6295, 0.7682], ["Cl", "2a", 0.1007, 0.2379, 0.7712], ["Cl", "2a", 0.4514, 0.7234, 0.3803], ["O", "2a", 0.1308, 0.819, 0.6262], ["O", "2a", 0.1461, 0.3694, 0.1619], ["O", "2a", 0.1884, 0.1059, 0.3935], ["O", "2a", 0.2027, 0.652, 0.9414], ["O", "2a", 0.4593, 0.8688, 0.7593], ["O", "2a", 0.4629, 0.0536, 0.0609]], "relaxed_in": "r²SCAN", "starting_structure": "a calculated one from the Materials Project"}, "values": {"magnetic_order": "antiferromagnetic", "kind_of_order_is_decided_in_this_method": true, "net_moment_μB_per_formula_unit": 0.0, "site_moments_μB": {"Cu1": [0.64, -0.64], "Cu2": [0.64, -0.64], "Cl2": [0.07, -0.07], "O1": [0.05, -0.05], "O2": [0.05, -0.05], "O3": [0.06, -0.06], "O4": [0.09, -0.09], "O6": [0.07, -0.07]}, "with_spin_orbit": {"sizes_of_spin_moments_μB": {"Cu": 0.64}}, "without_it_on_the_same_k_points": {"sizes_of_spin_moments_μB": {"Cu": 0.64}}, "list_of_orders": [{"order": "the ground state's order (spins opposed in all of the Cu1–Cu2 pairs at 3.33 Å, none of the Cu2–Cu2 pairs at 4.51 Å, none of the Cu1–Cu1 pairs at 4.84 Å, all of the Cu1–Cu2 pairs at 5.66 Å and none at 5.89 Å)", "energy_meV_per_magnetic_atom": -18.4}, {"order": "spins opposed in all of the Cu1–Cu2 pairs at 3.33 Å, none of the Cu2–Cu2 pairs at 4.51 Å, none of the Cu1–Cu1 pairs at 4.84 Å, all of the Cu1–Cu2 pairs at 5.66 Å and all at 5.89 Å", "energy_meV_per_magnetic_atom": -17.3}, {"order": "spins opposed in all of the Cu1–Cu2 pairs at 3.33 Å, none of the Cu2–Cu2 pairs at 4.51 Å, all of the Cu1–Cu1 pairs at 4.84 Å, none of the Cu1–Cu2 pairs at 5.66 Å and all at 5.89 Å", "energy_meV_per_magnetic_atom": -16.1}, {"order": "parallel spins", "energy_meV_per_magnetic_atom": 0}]}, "ground_state": {"method": "r²SCAN", "program": "dft", "energy_above_hull_meV_per_atom": 0}, "notes_on_the_results": {"notes": ["By their coarse meshes of k-points, the list's energies can be several meV off.", "Spins are opposed in all of the Cu1–Cu2 pairs at 3.36 Å and in none of the Cu2–Cu2 pairs at 4.50 Å. The spins form alternating (102) layers, 3.4 Å apart. The pairs that Cl bridges at over 140° are Cu–Cl–Cu at 5.66 Å (146°), all opposed.", "This is the lowest state found from 20 collinear starts. The list's distances and energies, per Cu, are from rougher runs with fewer k-points, on the structure relaxed from parallel spins. With the two compared states relaxed and with the full k-points, this state lies 19.6 meV per Cu below parallel spins. The list leaves out further states, from −15.3 up.", "Without a U, the gap in r²SCAN of a compound with moments on an open d shell can be several times too narrow."]}}